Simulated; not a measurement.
{"formula": "BaYMn2O6", "space_group": "C2/m", "property": "magnetic moments under pressure", "method": {"name": "r²SCAN+U (U = 1.7 eV on Mn), from cells of slightly less and more volume with the shape and atoms relaxed, at 0 K", "program": "dft", "known_error": "In our tests of r²SCAN on three strongly magnetic metals, the net moment's fall with pressure was within 12% of the measured one in two of them, but three times too small in YFe₂, and in 29 crystals whose d ln m/d ln V was 1 or more, another meta-GGA found no magnetic order in half, and typically differed by a factor of two in the rest."}, "notes": ["The remaining notes are on the crystal's structure and ground state.", "r²SCAN+U can choose the wrong magnetic order, or give one to a crystal that really has none."], "caution": "The crystal's structure or ground state is in some doubt; see the notes after the results.", "values": {"log_moment_slope_with_log_volume": 0.52, "hydrostatic_bulk_modulus_GPa": 165}, "structure": {"cell": {"a": 7.846, "b": 7.672, "c": 7.717, "beta": 90.47}, "sites": [["Ba", "4i", 0.2474, 0, 0.4954], ["Y", "4i", 0.2333, 0, 0.9933], ["Mn", "8j", 0.0011, 0.251, 0.2418], ["O", "4g", 0, 0.1974, 0], ["O", "4h", 0, 0.2677, 0.5], ["O", "4i", 0.0282, 0, 0.7436], ["O", "4i", 0.4712, 0, 0.8049], ["O", "8j", 0.2482, 0.2758, 0.7849]], "relaxed_in": "r²SCAN+U (U = 1.7 eV on Mn)", "starting_structure": "a calculated one from the Materials Project"}, "ground_state": {"method": "r²SCAN+U", "program": "dft", "energy_above_hull_meV_per_atom": 59, "magnetic_order": "ferromagnetic"}, "notes_on_the_results": {"notes": ["With 2% less and more volume (steps of 0.02 in ln V), and the shape and atoms relaxed, in the same magnetic order, the pressure changes by +3.48 and −3.13 GPa, which is a bulk modulus of 165 GPa. Each 1% of volume changes a by 0.35%, b by 0.27% and c by 0.38%, and the angles too.", "The integral of the spin density's size, which is 0.79 μB per atom, changes by −0.99% when squeezed and by +1.08% when stretched, so d ln m/d ln V is 0.52. The net moment doesn't change.", "The remaining notes are on the crystal's structure and ground state.", "The crystal comes out as a metal with its U, which suits insulators: a U favours moments, and an order of charges or orbitals that would open a gap can be missed."]}, "run_times": {"this_property": ["r²SCAN+U relaxation in a fixed cell, 9 runs (20 atoms, 405 k-points, spin-polarised): from 74 s (3 steps) to 3.1 min (4 steps) on 16 vCPUs (AMD EPYC), summing to 16 min."]}}